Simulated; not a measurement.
{"formula": "VCr3Rh4", "space_group": "I4/mmm", "property": "magnetic moments under pressure", "method": {"name": "r²SCAN, from cells of slightly less and more volume with the shape and atoms relaxed, at 0 K", "program": "dft", "known_error": "In our tests of r²SCAN on three strongly magnetic metals, the net moment's fall with pressure was within 12% of the measured one in two of them, but three times too small in YFe₂, and in 29 crystals whose d ln m/d ln V was 1 or more, another meta-GGA found no magnetic order in half, and typically differed by a factor of two in the rest."}, "notes": ["r²SCAN can give V, Cr or Mn moments that are too large, or that the real metal lacks, and may then make it far too soft. In one test, on ten metals in which a third or more of the atoms were of those elements and had at least 1 μB, three bulk moduli were 24 to 43% below the measured ones, and the rest within 18%.", "The remaining notes are on the crystal's structure and ground state.", "r²SCAN puts the magnetic metals Cr, Fe and Co too low in energy beside many of their compounds, so one that has been made can seem unstable, most of all where that element is among its competing phases.", "r²SCAN can give a metal moments that are too large, or that the real one lacks, and can choose the wrong order.", "r²SCAN's large moments on Cr made several metals' volumes over 5% too large in our tests."], "structure": {"cell": {"a": 3.869, "c": 14.54}, "sites": [["V", "2a", 0, 0, 0], ["Cr", "2b", 0, 0, 0.5], ["Cr", "4e", 0, 0, 0.2502], ["Rh", "8g", 0, 0.5, 0.1217]], "relaxed_in": "r²SCAN", "starting_structure": "a calculated one from the Alexandria database"}, "values": {"log_moment_slope_with_log_volume": 1.32, "hydrostatic_bulk_modulus_GPa": 189}, "ground_state": {"method": "r²SCAN", "program": "dft", "energy_above_hull_meV_per_atom": 38, "magnetic_order": "antiferromagnetic"}, "notes_on_the_results": {"notes": ["With 2% less and more volume (steps of 0.02 in ln V), and the shape and atoms relaxed, in the same magnetic order, the pressure changes by +3.97 and −3.60 GPa, which is a bulk modulus of 189 GPa. Each 1% of volume changes a by 0.39% and c by 0.22%.", "The integral of the spin density's size, which is 1.38 μB per atom, changes by −2.74% when squeezed and by +2.54% when stretched, so d ln m/d ln V is 1.32."]}, "run_times": {"this_property": ["r²SCAN relaxation in a fixed cell, 7 runs (16 atoms, 392 k-points, spin-polarised): from 21 s (1 step) to 46 s (3 steps) on 16 vCPUs (Intel Xeon), summing to 3.9 min."]}}